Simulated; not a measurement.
{"formula": "AlPaGeO6", "space_group": "P-31c", "property": "band gap", "method": {"name": "HSE06, without phonons or spin–orbit coupling, but for the values that name the coupling", "program": "dft", "known_error": "In our three tests on gaps that end in an empty f level, HSE06 without spin–orbit coupling lay 0 to 1.1 eV above the measured optical gap."}, "notes": ["HSE06's band edges were sought on its k-mesh, at points where the ground state's bands lie at or near their edges, and where its own levels pointed to a narrower gap. So a place that symmetry doesn't fix is usually taken from those bands, and is only rough.", "The change that spin–orbit coupling makes to the gap is from HSE06 made self-consistent with it.", "Coordinates of k are in the reciprocal axes of the conventional cell.", "The remaining notes are on the crystal's structure and ground state.", "Few compounds of Pa have been made, so a missing competing phase is likelier than usual."], "values": {"band_gap_eV": 4.58, "gap_type": "indirect", "valence_top_at": "near k = (0.25, 0, 0)", "conduction_bottom_at": "Γ", "least_direct_gap_eV": 4.72, "least_direct_gap_at": "near k = (0.25, 0, 0)", "band_gap_with_spin_orbit_eV": 4.5, "least_direct_gap_with_spin_orbit_eV": 4.57}, "structure": {"cell": {"a": 4.904, "c": 9.528}, "sites": [["Al", "2c", "1/3", "2/3", 0.25], ["Pa", "2b", 0, 0, 0], ["Ge", "2d", "2/3", "1/3", 0.25], ["O", "12i", 0.0016, 0.3588, 0.6401]], "relaxed_in": "r²SCAN", "starting_structure": "a calculated one from the Alexandria database"}, "ground_state": {"method": "r²SCAN", "program": "dft", "energy_above_hull_meV_per_atom": 6, "band_gap_eV": 3.13, "band_gap_with_spin_orbit_eV": 2.98, "magnetic_order": "none"}, "run_times": {"this_property": ["HSE06 single point with band energies (18 atoms, 32 k-points, bands at 3 k-points): 43 s on 16 vCPUs (AMD EPYC).", "HSE06 single point (18 atoms, 32 k-points): 18 s on 16 vCPUs (AMD EPYC).", "HSE06+SOC single point (18 atoms, 32 k-points): 2.0 min on 16 vCPUs (AMD EPYC).", "Together these used 49 vCPU-minutes."]}}